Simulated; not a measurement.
{"layers_of": "NO", "formula": "NO", "series": "Only the coverage changes.", "face": "W(110)", "about": "Part of a network of reactions for the thermal atomic layer deposition of W on itself. The slab was cut from the crystal at rev-vdW-DF2's lattice (a = 3.172 Å), and is 6.7 Å thick, with its lowest 50% of atoms held. In rev-vdW-DF2's tests of this slab with Cl, CO and an adatom, a finer k-mesh than the energies' moved an energy of adsorption by up to 0.04 eV (2.1%), a wider cell (where the site was the same) by 0.010 eV (0.5%), and more held layers by 0.02 eV (0.8%), where the percentages are of those energies' mean size.", "method": "Plane-wave PAW DFT in our DFT code. rev-vdW-DF2 made the structures and vibrations, from starts that learned potentials proposed, and r²SCAN+rVV10, optB88-vdW and RPBE are single points on those structures. optB88-vdW is close kin to rev-vdW-DF2, so their agreement shows little. RPBE has no dispersion, so it binds large fragments too weakly, to the slab and to each other. A star marks what is adsorbed. Energies are electronic, with no zero-point energy unless they say so. PET-MAD ran with D3 dispersion. The slab is W64, with its lowest 32 atoms held, in a cell of 1.14 nm² by 22.5 Å, with a dipole correction. Its k-mesh is 3×3 for structures and 3×3 for energies, which are extrapolated from a Gaussian smearing of 0.2 eV. Each energy had a search for lower electronic states. rev-vdW-DF2's also tested for a magnet, and the other methods have spin only where it found one. Each layer is the lowest that was found with every copy whole and touching the slab, and with no atom of the slab over about 1.8 Å from its site. It has to repeat with the cell, so an order that doesn't fit is missed. Copies may not come within bonding distance, of about 1.25 single bonds, except by metal, Si or B atoms, or as bare P. Nothing here tests a layer against breaking up, or against a compound of the film.", "known_errors": ["Against 9 binding energies of H, O and small molecules on Ru, Rh and Ir, derived from measurements, the mean absolute error was 0.33 eV (29% of the mean size) in rev-vdW-DF2, 0.49 (43%) in r²SCAN+rVV10, 0.33 (29%) in optB88-vdW and 0.29 (25%) in RPBE. In rev-vdW-DF2, all of them were too strong. RPBE's error is mostly that of NH₃ and two alkanes, which it binds too weakly or not at all. In rev-vdW-DF2, 7 differences between them of over 0.2 eV (0.61 on average) were 25% off, and 100% had the right sign. So rev-vdW-DF2 missed our pass mark (0.2 eV and 25%, with differences under 50% off and 85% right in sign). Trends between faces are barely tested. No measured case had a halogen, a precursor or a large ligand, or was on Mo or a compound.", "Against the 7 densest layers seen in vacuum on Ru and Rh, the mean absolute error was 0.10 of a layer (17% of the mean size) in rev-vdW-DF2, 0.14 (23%) in r²SCAN+rVV10, 0.10 (17%) in optB88-vdW and 0.08 (14%) in RPBE. Ours end where one more molecule binds by under 30 kT, partly at assumed temperatures, and Cl's and Br's were 56% and 31% too dense in rev-vdW-DF2, though slow sticking may limit the measured ones. Against 2 measured falls of binding with coverage on Ru, the mean absolute error was 0.18 eV (41% of the mean size) in rev-vdW-DF2, 0.15 (34%) in r²SCAN+rVV10, 0.18 (40%) in optB88-vdW and 0.07 (16%) in RPBE. So rev-vdW-DF2 met our pass mark (20% in the layers, and 0.2 eV and 50% in the falls). No measured case was of a large ligand, or on Mo or a compound.", "For 42 random fragments and faces, a search twice as long from another seed differed by 0.010 eV a copy on average over 216 counts (4% of their mean change with coverage), and 0.24 at worst, where no atom of the slab had moved by over 0.8 Å. Where one had, it was 0.037 eV a copy on average over 69 counts (11% of their mean change with coverage), and 0.23 at worst.", "In 54 random cases with no spin in the narrower cells, VASP's r²SCAN+rVV10 gave the changes in a copy's mean energy with coverage within 0.011 eV of this program's on average (2.4% of their mean size), and 0.05 eV at worst."], "search": "At each count the learned potential PET-MAD began 48 to 112 relaxations, of ordered and random arrangements and of changes to the lowest. Another learned potential also ranked the lowest, with short anneals. DFT relaxed up to 4 of each count, and a lower one may exist.", "reaction": "NO(g) → NO*", "how_to_read": "A further copy's energy is the mean for those added since the row before. Structures have z from the clean slab's highest atom. Only the last listed copy vibrates, with everything else still, and it needn't be a typical one.", "clean_face_in_rev-vdW-DF2": {"sides_Å": [[10.99, 0.0], [-3.66, 10.36]], "repeats_of_its_smallest_cell": 16, "work_function_eV": 5.02, "highest_atoms_Å": "W 0.00 0.00 -2.17; W -0.92 2.59 -2.17; W -1.83 5.18 -2.17; W -2.75 7.77 -2.17; W 2.75 0.00 -2.17; W 1.83 2.59 -2.17; W 0.92 5.18 -2.17; W 0.00 7.77 -2.17; W 5.49 0.00 -2.17; W 4.58 2.59 -2.17; W 3.66 5.18 -2.17; W 2.75 7.77 -2.17; W 8.24 0.00 -2.17; W 7.32 2.59 -2.17; W 6.41 5.18 -2.17; W 5.49 7.77 -2.17; W 0.92 1.30 0.00; W 0.00 3.88 0.00; W -0.92 6.47 0.00; W -1.83 9.06 0.00; W 3.66 1.30 0.00; W 2.75 3.88 0.00; W 1.83 6.47 0.00; W 0.92 9.06 0.00; W 6.41 1.29 0.00; W 5.49 3.89 0.00; W 4.58 6.47 0.00; W 3.66 9.06 0.00; W 9.16 1.29 0.00; W 8.24 3.88 0.00; W 7.32 6.47 0.00; W 6.41 9.06 0.00"}, "layers": [{"copies": 1, "per_nm²": 0.9, "each_further_copy_eV": {"rev-vdW-DF2": -3.78, "r²SCAN+rVV10": -3.95, "optB88-vdW": -3.73, "RPBE": -3.01, "range": "0.94 eV, 26% of their mean size (0.22 eV without RPBE)", "signs": "agree"}, "in_rev-vdW-DF2": {"copies_by_their_bonds": {"N to 3 W; O to 1 W": 1}, "bonds_to_the_slab_Å": {"N–W": "2.03 to 2.23", "O–W": "1.97"}, "mean_bader_charge_e": -1.4, "work_function_eV": 5.21, "largest_move_of_a_slab_atom_Å": 0.15, "the_last_copy's_wavenumbers_cm-1": "156 281 382 498 515 781", "structure_Å": "N 1.32 3.14 1.31; O 1.20 1.87 2.01"}}, {"copies": 4, "per_nm²": 3.5, "each_further_copy_eV": {"rev-vdW-DF2": -3.85, "r²SCAN+rVV10": -4.01, "optB88-vdW": -3.81, "RPBE": -3.0, "range": "1.01 eV, 28% of their mean size (0.20 eV without RPBE)", "signs": "agree"}, "mean_of_all_copies_eV": {"rev-vdW-DF2": -3.83, "r²SCAN+rVV10": -3.99, "optB88-vdW": -3.79, "RPBE": -3.0}, "in_rev-vdW-DF2": {"copies_by_their_bonds": {"N to 3 W; O to 1 W": 3, "N to 3 W; O to 2 W": 1}, "bonds_to_the_slab_Å": {"N–W": "2.00 to 2.29", "O–W": "1.97 to 2.27"}, "to_the_nearest_other_copy_Å": "2.66 to 4.24", "mean_bader_charge_e": -1.4, "work_function_eV": 5.67, "largest_move_of_a_slab_atom_Å": 0.2, "the_last_copy_is_bonded": "N to 3 W; O to 2 W", "the_last_copy's_wavenumbers_cm-1": "254 275 390 451 554 704", "structure_Å": "N 3.26 7.20 1.29; O 3.40 8.46 2.01; N 7.56 8.08 1.29; O 8.71 8.60 2.00; N 3.94 3.11 1.31; O 3.77 1.88 2.02; N 7.91 2.46 1.25; O 6.48 2.42 1.66"}}, {"copies": 6, "per_nm²": 5.3, "each_further_copy_eV": {"rev-vdW-DF2": -3.71, "r²SCAN+rVV10": -3.9, "optB88-vdW": -3.65, "RPBE": -2.78, "range": "1.12 eV, 32% of their mean size (0.25 eV without RPBE)", "signs": "agree"}, "mean_of_all_copies_eV": {"rev-vdW-DF2": -3.79, "r²SCAN+rVV10": -3.96, "optB88-vdW": -3.74, "RPBE": -2.93}, "in_rev-vdW-DF2": {"copies_by_their_bonds": {"N to 3 W; O to 1 W": 4, "N to 3 W; O to 2 W": 2}, "bonds_to_the_slab_Å": {"N–W": "2.00 to 2.24", "O–W": "1.97 to 2.30"}, "to_the_nearest_other_copy_Å": "2.58 to 2.83", "mean_bader_charge_e": -1.34, "work_function_eV": 5.91, "largest_move_of_a_slab_atom_Å": 0.21, "the_last_copy_is_bonded": "N to 3 W; O to 2 W", "the_last_copy's_wavenumbers_cm-1": "251 287 396 450 562 770", "structure_Å": "N -3.31 7.92 1.20; O -1.93 7.95 1.67; N 0.56 7.35 1.34; O 0.71 8.56 2.03; N 3.38 7.21 1.31; O 3.57 8.43 2.02; N 6.77 3.01 1.34; O 6.61 1.79 2.03; N 3.95 3.15 1.31; O 3.75 1.93 2.02; N 10.64 2.44 1.20; O 9.26 2.41 1.68"}}, {"copies": 8, "per_nm²": 7.0, "each_further_copy_eV": {"rev-vdW-DF2": -3.09, "r²SCAN+rVV10": -3.19, "optB88-vdW": -2.99, "RPBE": -2.17, "range": "1.02 eV, 36% of their mean size (0.20 eV without RPBE)", "signs": "agree"}, "mean_of_all_copies_eV": {"rev-vdW-DF2": -3.62, "r²SCAN+rVV10": -3.77, "optB88-vdW": -3.55, "RPBE": -2.74}, "in_rev-vdW-DF2": {"copies_by_their_bonds": {"N to 3 W; O to 1 W": 8}, "bonds_to_the_slab_Å": {"N–W": "2.01 to 2.16", "O–W": "2.00"}, "to_the_nearest_other_copy_Å": "2.75", "mean_bader_charge_e": -1.24, "work_function_eV": 6.36, "largest_move_of_a_slab_atom_Å": 0.16, "the_last_copy's_wavenumbers_cm-1": "274 319 422 505 595 945", "structure_Å": "N 4.02 2.99 1.30; O 3.85 1.79 1.99; N -0.56 8.17 1.30; O -0.72 6.97 1.99; N 9.51 2.99 1.30; O 9.35 1.79 1.99; N 4.93 8.17 1.30; O 4.77 6.97 1.99; N 6.76 2.99 1.30; O 6.60 1.79 1.99; N 2.19 8.17 1.30; O 2.02 6.97 1.99; N 1.27 2.99 1.30; O 1.11 1.79 1.99; N 7.68 8.17 1.30; O 7.52 6.97 1.99"}}, {"copies": 10, "per_nm²": 8.8, "each_further_copy_eV": {"rev-vdW-DF2": -1.95, "r²SCAN+rVV10": -1.87, "optB88-vdW": -1.9, "RPBE": -1.55, "range": "0.40 eV, 22% of their mean size (0.08 eV without RPBE)", "signs": "agree"}, "mean_of_all_copies_eV": {"rev-vdW-DF2": -3.28, "r²SCAN+rVV10": -3.39, "optB88-vdW": -3.22, "RPBE": -2.5}, "in_rev-vdW-DF2": {"copies_by_their_bonds": {"N to 3 W; O to 1 W": 7, "N to 1 W": 3}, "bonds_to_the_slab_Å": {"N–W": "1.88 to 2.15", "O–W": "1.97 to 2.01"}, "to_the_nearest_other_copy_Å": "2.67 to 3.09", "mean_bader_charge_e": -0.99, "work_function_eV": 6.28, "largest_move_of_a_slab_atom_Å": 0.34, "the_last_copy_is_bonded": "N to 3 W; O to 1 W", "the_last_copy's_wavenumbers_cm-1": "264 322 446 494 601 940", "structure_Å": "N 9.59 3.12 1.34; O 9.39 2.02 2.16; N 5.15 9.92 1.31; O 4.09 9.36 2.05; N 4.92 6.40 1.92; O 5.10 6.40 3.08; N -2.45 5.60 1.32; O -1.35 6.08 2.03; N 0.82 9.29 1.94; O 0.77 9.42 3.09; N 1.29 2.96 1.28; O 1.14 1.77 1.97; N 1.74 6.23 1.96; O 1.67 6.11 3.12; N -3.36 8.18 1.31; O -2.28 8.72 2.03; N 4.01 3.01 1.30; O 3.88 1.82 2.01; N 6.73 3.00 1.29; O 6.62 1.78 1.96"}}, {"copies": 12, "per_nm²": 10.5, "each_further_copy_eV": {"rev-vdW-DF2": -1.48, "r²SCAN+rVV10": -1.45, "optB88-vdW": -1.41, "RPBE": -0.48, "range": "1.00 eV, 83% of their mean size (0.07 eV without RPBE)", "signs": "agree"}, "mean_of_all_copies_eV": {"rev-vdW-DF2": -2.98, "r²SCAN+rVV10": -3.07, "optB88-vdW": -2.92, "RPBE": -2.16}, "in_rev-vdW-DF2": {"copies_by_their_bonds": {"N to 3 W; O to 1 W": 7, "N to 3 W": 2, "N to 2 W": 2, "N to 1 W": 1}, "bonds_to_the_slab_Å": {"N–W": "1.89 to 2.63", "O–W": "1.98 to 2.06"}, "to_the_nearest_other_copy_Å": "2.61 to 2.84", "mean_bader_charge_e": -0.94, "work_function_eV": 6.67, "largest_move_of_a_slab_atom_Å": 0.38, "the_last_copy_is_bonded": "N to 3 W; O to 1 W", "the_last_copy's_wavenumbers_cm-1": "270 351 482 511 567 991", "structure_Å": "N 2.45 9.79 1.48; O 2.34 9.73 2.71; N 4.08 3.00 1.23; O 3.15 3.67 1.99; N 4.89 8.58 1.58; O 4.95 8.52 2.78; N 0.60 2.80 1.59; O 0.63 2.75 2.79; N 9.80 4.80 1.29; O 8.92 4.22 2.20; N 2.10 0.28 1.35; O 3.13 0.73 2.14; N 7.72 8.13 1.30; O 7.61 6.93 2.00; N 6.69 3.03 1.31; O 6.48 1.94 2.13; N 10.30 0.42 1.29; O 9.31 1.07 1.97; N 5.05 5.80 1.77; O 5.19 5.59 2.91; N 2.11 6.42 1.89; O 2.24 6.40 3.05; N -0.36 8.29 1.39; O -0.60 7.20 2.20"}}, {"copies": 16, "per_nm²": 14.1, "each_further_copy_eV": {"rev-vdW-DF2": -1.52, "r²SCAN+rVV10": -1.33, "optB88-vdW": -1.5, "RPBE": -0.78, "range": "0.74 eV, 58% of their mean size (0.19 eV without RPBE)", "signs": "agree"}, "mean_of_all_copies_eV": {"rev-vdW-DF2": -2.62, "r²SCAN+rVV10": -2.63, "optB88-vdW": -2.57, "RPBE": -1.82}, "in_rev-vdW-DF2": {"copies_by_their_bonds": {"N to 2 W": 16}, "bonds_to_the_slab_Å": {"N–W": "2.06"}, "to_the_nearest_other_copy_Å": "2.75", "mean_bader_charge_e": -0.6, "work_function_eV": 7.03, "largest_move_of_a_slab_atom_Å": 0.09, "the_last_copy's_wavenumbers_cm-1": "110 254 404 419 516 1512", "structure_Å": "N 5.03 1.29 1.63; O 5.03 1.29 2.83; N 7.78 1.30 1.63; O 7.78 1.30 2.83; N 0.46 6.48 1.63; O 0.46 6.47 2.83; N 2.29 1.29 1.63; O 2.29 1.29 2.83; N 5.95 6.48 1.63; O 5.95 6.48 2.83; N 6.87 3.89 1.63; O 6.86 3.89 2.83; N 1.37 3.88 1.63; O 1.37 3.88 2.83; N -0.46 1.30 1.63; O -0.46 1.30 2.83; N 4.12 3.88 1.63; O 4.12 3.88 2.83; N -3.21 9.07 1.63; O -3.21 9.07 2.83; N -1.38 3.89 1.63; O -1.38 3.89 2.83; N -2.29 6.48 1.63; O -2.29 6.48 2.83; N 2.29 9.06 1.63; O 2.29 9.06 2.83; N -0.46 9.06 1.63; O -0.46 9.06 2.83; N 5.03 9.07 1.63; O 5.03 9.07 2.83; N 3.20 6.47 1.63; O 3.20 6.47 2.83"}}, {"copies": 18, "per_nm²": 15.8, "each_further_copy_eV": {"rev-vdW-DF2": -0.1, "r²SCAN+rVV10": -0.08, "optB88-vdW": 0.06, "RPBE": 1.35, "range": "1.45 eV, 365% of their mean size (0.16 eV without RPBE)", "signs": "differ"}, "mean_of_all_copies_eV": {"rev-vdW-DF2": -2.34, "r²SCAN+rVV10": -2.35, "optB88-vdW": -2.28, "RPBE": -1.47}, "in_rev-vdW-DF2": {"copies_by_their_bonds": {"N to 2 W": 15, "N to 3 W": 3}, "bonds_to_the_slab_Å": {"N–W": "2.00 to 2.64"}, "to_the_nearest_other_copy_Å": "2.34 to 2.60", "mean_bader_charge_e": -0.58, "work_function_eV": 6.87, "largest_move_of_a_slab_atom_Å": 0.18, "the_last_copy_is_bonded": "N to 2 W", "the_last_copy's_wavenumbers_cm-1": "151 302 414 420 573 1531", "structure_Å": "N 5.38 5.48 1.61; O 5.43 5.47 2.81; N -1.72 7.47 1.61; O -1.77 7.48 2.81; N 7.94 5.37 1.69; O 7.98 5.37 2.88; N 3.16 6.52 1.62; O 3.19 6.55 2.82; N -0.50 1.40 1.59; O -0.53 1.42 2.79; N 6.74 3.32 1.63; O 6.72 3.22 2.83; N -0.29 9.46 1.60; O -0.28 9.56 2.80; N 7.83 1.19 1.59; O 7.85 1.18 2.79; N 2.28 8.99 1.60; O 2.28 8.98 2.80; N -1.26 3.84 1.67; O -1.24 3.83 2.87; N 0.51 6.43 1.62; O 0.47 6.41 2.82; N 3.95 3.49 1.60; O 3.94 3.39 2.80; N 2.26 1.40 1.61; O 2.26 1.44 2.81; N 5.06 1.19 1.61; O 5.07 1.16 2.81; N 1.38 3.96 1.60; O 1.39 3.98 2.80; N 6.71 7.58 1.69; O 6.67 7.58 2.88; N -3.07 9.63 1.62; O -3.05 9.73 2.82; N 4.93 9.12 1.67; O 4.91 9.13 2.87"}}, {"copies": 20, "per_nm²": 17.6, "each_further_copy_eV": {"rev-vdW-DF2": -0.36, "r²SCAN+rVV10": -0.42, "optB88-vdW": -0.2, "RPBE": 1.12, "range": "1.54 eV, 293% of their mean size (0.22 eV without RPBE)", "signs": "differ, but only by RPBE's"}, "mean_of_all_copies_eV": {"rev-vdW-DF2": -2.14, "r²SCAN+rVV10": -2.16, "optB88-vdW": -2.07, "RPBE": -1.21}, "in_rev-vdW-DF2": {"copies_by_their_bonds": {"N to 2 W": 16, "N to 3 W": 4}, "bonds_to_the_slab_Å": {"N–W": "2.00 to 2.64"}, "to_the_nearest_other_copy_Å": "2.31 to 2.41", "mean_bader_charge_e": -0.57, "work_function_eV": 6.82, "largest_move_of_a_slab_atom_Å": 0.16, "the_last_copy_is_bonded": "N to 2 W", "the_last_copy's_wavenumbers_cm-1": "213 320 405 490 596 1527", "structure_Å": "N 0.25 2.36 1.62; O 0.17 2.35 2.81; N 8.49 2.36 1.62; O 8.41 2.35 2.81; N 1.58 0.22 1.62; O 1.66 0.23 2.81; N 7.08 0.22 1.62; O 7.16 0.23 2.81; N 5.95 6.47 1.58; O 5.95 6.47 2.78; N -1.18 4.38 1.62; O -1.17 4.45 2.82; N 2.10 8.57 1.62; O 2.08 8.49 2.82; N 2.99 2.36 1.62; O 2.91 2.35 2.81; N 5.74 2.36 1.62; O 5.66 2.35 2.81; N -0.65 8.57 1.62; O -0.66 8.49 2.82; N 8.70 6.47 1.58; O 8.70 6.47 2.78; N 1.57 4.38 1.62; O 1.58 4.45 2.82; N 7.06 4.38 1.62; O 7.07 4.45 2.82; N 3.21 6.47 1.58; O 3.21 6.47 2.78; N 4.33 0.22 1.62; O 4.41 0.23 2.81; N 0.46 6.47 1.58; O 0.46 6.47 2.78; N 4.31 4.38 1.62; O 4.33 4.45 2.82; N 7.59 8.57 1.62; O 7.58 8.49 2.82; N 4.84 8.57 1.62; O 4.83 8.49 2.82; N 9.82 0.22 1.62; O 9.90 0.23 2.81"}}, {"copies": 21, "per_nm²": 18.4, "each_further_copy_eV": {"rev-vdW-DF2": 3.2, "r²SCAN+rVV10": 3.39, "optB88-vdW": 3.43, "RPBE": 4.79, "range": "1.59 eV, 43% of their mean size (0.23 eV without RPBE)", "signs": "agree"}, "mean_of_all_copies_eV": {"rev-vdW-DF2": -1.88, "r²SCAN+rVV10": -1.89, "optB88-vdW": -1.81, "RPBE": -0.92}, "in_rev-vdW-DF2": {"copies_by_their_bonds": {"N to 2 W": 14, "N to 3 W": 7}, "bonds_to_the_slab_Å": {"N–W": "1.92 to 2.63"}, "to_the_nearest_other_copy_Å": "2.01 to 2.46", "mean_bader_charge_e": -0.55, "work_function_eV": 6.64, "largest_move_of_a_slab_atom_Å": 0.36, "the_last_copy_is_bonded": "N to 2 W", "the_last_copy's_wavenumbers_cm-1": "220 348 403 510 611 1520", "structure_Å": "N -0.05 5.41 1.56; O -0.01 5.40 2.77; N 3.49 2.77 1.70; O 3.52 2.84 2.89; N 2.36 5.13 1.63; O 2.35 5.12 2.82; N 9.41 3.48 1.55; O 9.40 3.44 2.75; N 7.82 9.15 1.57; O 7.83 9.13 2.77; N 7.87 1.40 1.67; O 7.92 1.43 2.87; N 4.77 5.10 1.59; O 4.76 5.11 2.79; N 8.68 6.45 1.56; O 8.68 6.42 2.75; N 1.38 7.50 1.65; O 1.31 7.45 2.84; N 5.21 1.14 1.80; O 5.21 1.19 2.98; N 0.38 9.86 1.77; O 0.27 9.81 2.94; N 5.20 9.55 1.59; O 5.25 9.60 2.79; N 7.20 4.88 1.45; O 7.18 4.92 2.66; N -0.90 8.09 1.53; O -0.91 8.04 2.73; N 3.79 7.37 1.71; O 3.77 7.36 2.88; N 6.12 3.00 1.65; O 6.21 3.08 2.83; N 2.78 9.52 1.80; O 2.76 9.50 2.97; N 6.19 7.26 1.50; O 6.20 7.30 2.72; N 1.06 3.02 1.56; O 1.07 3.01 2.78; N 10.47 1.14 1.60; O 10.48 1.11 2.80; N 2.10 0.76 1.66; O 2.02 0.68 2.86"}}], "denser_layers": "The search stopped once further copies bound over 3.5 eV more weakly than a lone one on PET-MAD. Beyond 20 in the cell further copies are unbound against NO(g) in every method, so those rows are forced packings. A real layer may saturate well before that.", "lower_structures": ["In rev-vdW-DF2, with 1 in the cell, a start in which a copy broke up ended 3.28 eV a cell lower, so that layer is at best metastable.", "In rev-vdW-DF2, with 4 in the cell, a start in which a copy broke up ended 3.14 eV a cell lower, so that layer is at best metastable.", "In rev-vdW-DF2, with 6 in the cell, a start in which a copy broke up ended 7.88 eV a cell lower, so that layer is at best metastable.", "In rev-vdW-DF2, with 20 in the cell, a start in which a copy broke up ended 1.54 eV a cell lower, so that layer is at best metastable."], "whether_the_methods_agree_on_further_copies": {"margin_eV": 0.05, "on_each_member's_sign": {"agree": 8, "disagree": 2}, "on_each_pair's_order": {"agree": 42, "disagree": 1, "too_close_to_tell": 2}}, "run_times": ["a search for a fragment's layers with the learned potential PET-MAD (112 atoms): 2,708 s on 16 vCPUs (Intel Xeon).", "anneals by molecular dynamics, and relaxations with a learned potential, and not DFT, 10 runs (66 to 106 atoms): 80 to 146 s each on one shared H100.", "relaxations with a learned potential, and not DFT, 10 runs (66 to 106 atoms): 1 to 3 s each on one shared H100.", "rev-vdW-DF2 relaxation of a slab in our DFT code, 38 runs (64 to 106 atoms): 78 to 738 s each on 16 vCPUs (AMD EPYC, Intel Xeon).", "rev-vdW-DF2 single point on a slab in our DFT code, with a search for lower electronic states, 12 runs (64 to 106 atoms): 35 to 1,761 s each on 16 vCPUs (AMD EPYC, Intel Xeon).", "r²SCAN+rVV10 single point on a slab in our DFT code, with a search for lower electronic states, 11 runs (64 to 106 atoms): 161 to 643 s each on 16 vCPUs (AMD EPYC, Intel Xeon).", "optB88-vdW single point on a slab in our DFT code, with a search for lower electronic states, 11 runs (64 to 106 atoms): 47 to 186 s each on 16 vCPUs (AMD EPYC, Intel Xeon).", "RPBE single point on a slab in our DFT code, with a search for lower electronic states, 11 runs (64 to 106 atoms): 33 to 186 s each on 16 vCPUs (AMD EPYC, Intel Xeon).", "rev-vdW-DF2 force constants of an adsorbate by finite differences in our DFT code, 10 runs (66 to 106 atoms): 324 to 1,188 s each on 16 vCPUs (AMD EPYC, Intel Xeon)."]}